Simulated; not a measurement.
{"formula": "Mg6Bi2AsN", "space_group": "Fm-3m", "property": "large polarons", "method": {"name": "r²SCAN, by Fröhlich's model and Feynman's solution of it, from the band masses, the Born charges and the vibrations at Γ", "program": "dft", "known_error": "In our tests on six simple semiconductors and halides, the electrons' coupling lay within 20% of the value that follows from measurements in five (listed by Devreese, arXiv:cond-mat/0004497) and was half of it in CuCl (whose measured phonon we took from memory), and holes, edges of d or f bands and compounds of Pb, Bi or Po weren't tested."}, "notes": ["Spin–orbit coupling is left out. Where an edge is made of the levels of Bi or As, other than s levels, it can change that carrier's mass severalfold, and the other values change with the mass.", "Masses are in electron masses, at the polar phonons' energy from each band edge, and α is the Fröhlich coupling. The model leaves out short-range forces, which can trap a carrier whatever its α.", "Here k is in the reciprocal vectors of the cell that is given.", "The remaining notes are on the crystal's structure and ground state.", "The ground state's two gaps alone don't show whether spin–orbit coupling has inverted the bands.", "Without spin–orbit coupling, the gap in r²SCAN of a compound of Pb, Bi or Po can be far wider than the real one, as it is in PbTe and Bi₂Te₃.", "With spin–orbit coupling a gap in r²SCAN is usually too narrow, unless the bands are inverted, so it needn't be nearer the real one than the gap without."], "caution": "Some of these results are doubtful; see the notes after them.", "values": {"electron_frohlich_coupling": null, "electron_polaron_binding_meV": null, "electron_polaron_mass_m_e": null, "hole_frohlich_coupling": null, "hole_polaron_binding_meV": null, "hole_polaron_mass_m_e": null, "mean_longitudinal_polar_phonon_meV": null}, "structure": {"cell": {"a": 9.37}, "sites": [["Mg", "24e", 0.273, 0, 0], ["Bi", "8c", 0.25, 0.25, 0.25], ["As", "4a", 0, 0, 0], ["N", "4b", 0.5, 0.5, 0.5]], "relaxed_in": "r²SCAN", "starting_structure": "a calculated one from the Alexandria database"}, "ground_state": {"method": "r²SCAN", "program": "dft", "energy_above_hull_meV_per_atom": 65, "magnetic_order": "none"}, "notes_on_the_results": {"notes": ["A vibration at Γ is imaginary, at 69i cm⁻¹, so the crystal would distort. That vibration's kinetic energy is 100% Mg.", "ε∞ is 15.60. What follows is for the undistorted crystal, and leaves out any vibration that stays imaginary with the long wave's own field. By the others, 1/ε∞ − 1/ε₀, as a mean over directions, is 0.0455. The longitudinal polar modes that screen most lie between 24 and 65 meV. Of all this, only ε∞ counts as a value.", "Electrons, at Γ: the conductivity mass is 0.048, and α uses ⟨√m⟩² = 0.048. Summed over the polar modes, α is 0.22, and with a mean phonon of 29 meV the length √(ħ/2mω) is 52.8 Å. The polaron is bound by 6.4 meV, and its mass is 0.049. None of these numbers for the electrons counts as a value, since the crystal would distort.", "Holes, at Γ: the conductivity mass is 0.41, and α uses ⟨√m⟩² = 0.35, over 3 bands. Summed over the polar modes, α is 0.60, and with a mean phonon of 29 meV the length √(ħ/2mω) is 19.6 Å. The polaron is bound by 17.3 meV, and its mass is 0.46. By direction and band, the masses run from about 0.040 to 1.2 or more, so one mass stands for them only roughly. Another valley at a point near k = (0.63, 0.63, 0), 0.07 eV further from the gap, is left out. None of these numbers for the holes counts as a value, since the crystal would distort.", "With so narrow a calculated gap, ε∞ and a light band's mass can be far off, and the polarons' values with them."]}, "run_times": {"this_property": ["r²SCAN DFPT Γ-point phonons, permittivity and Born charges with their ground state (10 atoms, 6×6×6 k-mesh, further k-points of its own for the field's response): 71 s on 16 vCPUs (Intel Xeon).", "r²SCAN single point with band energies, 4 runs (10 atoms, 5×5×5 k-mesh): from 6 s (bands at 13 k-points) to 14 s (bands at 49 k-points) on 4 vCPUs (Intel Xeon), summing to 35 s.", "Together these used 21 vCPU-minutes."]}}